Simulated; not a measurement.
{"formula": "NbGaSb", "space_group": "P4/nmm", "property": "relaxed structure and formation energy", "method": {"name": "r²SCAN", "program": "dft", "known_error": "On compounds other than oxides and halides in our tests, it missed measured formation enthalpies by 0.06 eV per atom and volumes by 1.6% on average. Its competing phases and elements may have used any of our builds. Put on one zero, their energies agreed within 0.13 meV per atom in nine of ten, but about one magnetic run in fifty ended in another state."}, "notes": ["A learned potential took the relaxation's first steps, and DFT finished it. No distortion of lower symmetry was looked for, except any that an order of spins or orbitals brings, so the crystal may be unstable against one.", "The values with spin–orbit coupling rest on a further run, with no atom moved. All the others leave it out.", "The hull is built from a list of measured and predicted phases of these elements, in the same method. Most of those were relaxed by a learned potential and then loosely by DFT, which in a few left the potential's cell as it was.", "In our tests the cohesive energies of 22 transition metals missed by 0.4 eV per atom on average, and a compound carries its elements' errors in proportion.", "The states at the Fermi level are averaged over about 0.1 eV.", "The formation energy is relative to bcc Nb, α-Ga and rhombohedral Sb.", "Our list of phases has no other structure of this formula, so none was compared."], "structure": {"origin_choice": 2, "cell": {"a": 3.717, "c": 8.379}, "sites": [["Nb", "2c", 0.25, 0.25, 0.2543], ["Ga", "2a", 0.75, 0.25, 0], ["Sb", "2c", 0.25, 0.25, 0.6182]], "relaxed_in": "r²SCAN", "before_relaxation": {"source": "a calculated one from the Alexandria database", "space_group": "P4/nmm", "origin_choice": 2, "cell": {"a": 3.742, "c": 8.403}, "sites": [["Nb", "2c", 0.25, 0.25, 0.2548], ["Ga", "2a", 0.75, 0.25, 0], ["Sb", "2c", 0.25, 0.25, 0.6183]]}}, "values": {"formation_energy_eV_per_atom": -0.308, "energy_above_hull_meV_per_atom": 40, "cohesive_energy_eV_per_atom": 4.25, "band_gap_eV": 0.0, "states_at_fermi_level_per_eV_per_atom": 0.44, "unenhanced_sommerfeld_coefficient_mJ_per_K2_per_mol_of_atoms": 1.03, "density_g_per_cm3": 8.16, "volume_Å3_per_atom": 19.29, "magnetic_order": "none", "formation_energy_with_spin_orbit_eV_per_atom": -0.308, "band_gap_with_spin_orbit_eV": 0.0, "states_at_fermi_level_with_spin_orbit_per_eV_per_atom": 0.44, "dimensions_of_bonding": 3, "is_polar": false, "nearest_neighbours_Å": {"Ga–Ga": 2.63, "Nb–Ga": 2.83, "Nb–Sb": 2.84}, "neighbours": {"Nb": "4 Ga at 2.83 Å and 5 Sb (4 at 2.84 and 1 at 3.05 Å)", "Ga": "4 Ga at 2.63 Å and 4 Nb at 2.83 Å", "Sb": "5 Nb (4 at 2.84 and 1 at 3.05 Å) and 4 Sb at 3.29 Å"}, "shortest_distances_of_other_pairs_Å": {"Ga–Sb": 3.7, "Nb–Nb": 3.72}, "lowest_mixture_of_other_formulas": [{"formula": "NbGa2", "space_group": "Pnma", "share_of_atoms": 0.5, "formation_energy_eV_per_atom": -0.378, "structure_is_by_analogy": true}, {"formula": "NbSb2", "space_group": "C2/m", "share_of_atoms": 0.5, "formation_energy_eV_per_atom": -0.319, "structure_is_from": "the Materials Project"}], "energy_above_that_mixture_meV_per_atom": 40}, "notes_on_the_results": {"notes": ["No lower state came from starting with parallel or opposed spins."]}, "run_times": {"relaxation_and_ground_state": ["The learned potential PET-MAD, first guess at the structure, which DFT may not use (6 atoms): 10 s on 4 vCPUs (AMD EPYC).", "r²SCAN single point, 13 runs: from 6 s (6 atoms, 300 k-points, light settings) to 17 s (12 atoms, 150 k-points, spin-polarised, light settings) on 4 vCPUs (AMD EPYC), summing to 2.2 min.", "r²SCAN single point (12 atoms, 192 k-points, spin-polarised, light settings): 11 s on 16 vCPUs (AMD EPYC).", "r²SCAN relaxation (6 atoms, 294 k-points, 5 steps): 11 s on 4 vCPUs (AMD EPYC).", "r²SCAN relaxation (6 atoms, 768 k-points, 5 steps): 9 s on 16 vCPUs (AMD EPYC).", "r²SCAN single point with band energies (6 atoms, 384 k-points, bands at 198 k-points): 13 s on 4 vCPUs (AMD EPYC).", "r²SCAN single point with density of states (6 atoms, 216 k-points, 1,728-point k-mesh for the density of states): 16 s on 4 vCPUs (AMD EPYC).", "r²SCAN+SOC single point with density of states (6 atoms, 216 k-points, 1,728-point k-mesh for the density of states): 13 s on 16 vCPUs (AMD EPYC).", "Together these used 21 vCPU-minutes."]}}